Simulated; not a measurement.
{"formula": "ZrV", "space_group": "P4/nmm", "property": "optical response and colour of a metal", "method": {"name": "r²SCAN", "program": "dft", "known_error": "In our tests on 21 metals, its reflectance near 633 nm missed the measured one by 4 percentage points in the median, but by 19 to 28 in copper, TiN and AuAl₂, and in an earlier test by 38 in VN."}, "notes": ["The spectrum is that of independent particles, without local fields or spin–orbit coupling. The free electrons' damping isn't calculated, but taken as 0.1 eV. The transitions between bands are smeared by 0.1 eV, and their lifetimes, which would smooth peaks and dips, are left out.", "A reflectance is a flat surface's at normal incidence, and the colour is that of its mirror reflection in daylight. They and ε are means over polarisations. The film is free-standing and has that mean ε, and the sunlight is AM1.5G. The sphere is far smaller than the wavelength, and a value for a range is a mean over photon energy.", "These are the figures of the magnetic order that is given, and can change much with that order. The plasma energy and colour can be far off if the moments are false.", "The lowest plasmon is taken as the first energy at which ε₁ rises through zero with an ε₂ under 2, or under 5 if that zero is sharp. The strongest peak of energy loss can lie far higher. Over 8 eV ε₁ often grazes zero, so the plasmon can be many eV wide, and another zero could have counted. Its energy hasn't been tested against measurement.", "The remaining notes are on the crystal's structure and ground state.", "r²SCAN can give a metal moments that are too large, or that the real one lacks, and can choose the wrong order.", "r²SCAN's large moments on V made several metals' volumes over 5% too large in our tests."], "structure": {"origin_choice": 2, "cell": {"a": 3.341, "c": 6.873}, "sites": [["Zr", "2c", 0.25, 0.25, 0.1541], ["V", "2c", 0.25, 0.25, 0.5894]], "relaxed_in": "r²SCAN", "starting_structure": "a calculated one from the Open Quantum Materials Database"}, "values": {"unscreened_plasma_energy_of_free_electrons_eV": 3.3, "least_unscreened_plasma_energy_over_polarisations_eV": 3.09, "polarisation_of_plasmon_and_onset": "along c", "lowest_plasmon_eV": 9.57, "interband_onset_eV": null, "reflectance_percent": {"450 nm": 53, "550 nm": 52, "633 nm": 56, "650 nm": 55}, "permittivity_at_633_nm": {"ε1": 2.9, "ε2": 25}, "interband_ε2": {"0.5 eV": 53, "0.75 eV": 46, "1 eV": 42, "1.25 eV": 37, "1.5 eV": 26, "2 eV": 24, "3 eV": 18, "5 eV": 7.9}, "colour_CIELAB": {"L*": 78, "a*": 2, "b*": 0, "C*": 2}, "sunlight_absorbed_by_an_opaque_piece_percent": 43, "daylight_through_a_10_nm_film_percent": 20, "width_of_hyperbolic_range_eV": 0.0, "absorption_of_a_small_sphere_in_water_um2_per_um3": {"400 to 700 nm": 12, "700 to 1350 nm": 4.5}, "mean_interband_ε2_from_800_to_2500_nm": 40}, "ground_state": {"method": "r²SCAN", "program": "dft", "energy_above_hull_meV_per_atom": 70, "magnetic_order": "antiferromagnetic"}, "notes_on_the_results": {"notes": ["The free electrons' plasma energy is 3.30 eV (3.1 across c and 3.7 along c). The plasmon is given for light polarised along c, where the crystal conducts best. That polarisation's ε₁ first rises through zero at 0.59 eV, but with an ε₂ of 33 that is too damped to count as a plasmon. The lowest zero that is sharp, or has little loss, is the plasmon at 9.57 eV.", "Up to 8 eV, the mean ε₂ of the transitions between bands has a local peak of 52 at 0.6 eV. For light polarised along c, the ε₂ of the transitions between bands is already over 1 at 0.3 eV, the lowest energy that is looked at, so no onset is given. A clear window, in which it stays under 1 just above the plasmon, is looked for only where the plasmon lies under 5 eV.", "The absorption of a small sphere of it in water has no strong, clear peak between 0.5 and 5 eV, but rises to 66 μm² per μm³ by 5 eV. The sphere's plasmon needs ε₁ near −3.5 and a small ε₂.", "From 2.34 eV to 3.05 eV, ε₁ is negative for one polarisation and positive for another, and that is the widest of several such stretches. But to count as hyperbolic it has to be larger in size than ε₂ in both, and no such range is 0.05 eV wide. Within that stretch it comes nearest at 2.48 eV, where ε is 3.6 + 21i across c and −1.7 + 22i along c."]}, "run_times": {"this_property": ["r²SCAN single point with independent-particle optics (4 atoms, 2,700 k-points, 1,350-point k-mesh for the optics, 69 bands, k·p interpolation between the k-points, spin-polarised): 2.4 min on 4 vCPUs (AMD EPYC)."]}}